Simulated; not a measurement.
{"formula": "Sn2P2Se6", "space_group": "P2_1/c", "property": "relaxed structure and ground state", "method": {"name": "revPBE", "program": "dft", "in_general": "The crystal is relaxed with density functional theory in a plane-wave PAW code, using revPBE, a GGA functional, with spin. DFT starts from a learned potential's guess (PET-MAD or PET-OMat) where that lies near the starting structure, and from the starting structure too where the guess goes far. A few collinear magnetic orders are tried wherever a moment survives, and the relaxation keeps the starting symmetry unless such an order lowers it. All this is at 0 K, for perfectly ordered crystals, without zero-point energy, spin–orbit coupling, a Hubbard U or long-range dispersion forces."}, "notes": ["Its formula, as written here, counts as 2 formula units."], "structure": {"cell": {"a": 7.022, "b": 8.133, "c": 12.399, "beta": 122.75}, "sites": [["Sn", "4e", 0.2668, 0.1129, 0.3029], ["P", "4e", 0.1221, 0.5959, 0.0706], ["Se", "4e", 0.0923, 0.2046, 0.9309], ["Se", "4e", 0.2981, 0.6904, 0.975], ["Se", "4e", 0.36, 0.0205, 0.7566]], "relaxed_in": "revPBE", "starting_structure": "a measured one from the Crystallography Open Database", "before_relaxation": {"space_group": "P2_1/c", "cell": {"a": 6.81, "b": 7.679, "c": 11.706, "beta": 124.47}, "sites": [["Sn", "4e", 0.2158, 0.1251, 0.254], ["P", "4e", 0.1249, 0.6062, 0.0649], ["Se", "4e", 0.1083, 0.1916, 0.944], ["Se", "4e", 0.2862, 0.6979, 0.9585], ["Se", "4e", 0.3787, 0.0075, 0.7693]]}}, "values": {"volume_Å3_per_atom": 29.78, "density_g_per_cm3": 4.31, "formation_energy_eV_per_atom": -0.213, "band_gap_eV": 1.47, "least_direct_gap_eV": 1.5, "magnetic_order": "none"}, "measured": ["Measured at an unlisted temperature: a = 6.810 Å, b = 7.679 Å, c = 11.706 Å and β = 124.47° (Soviet Physics, Crystallography 33, 761, 1988; COD 1540830). The relaxed volume is 18.0% larger. In the measured cell, the relaxed fractional coordinates put the farthest atom 0.48 Å from its measured place. One P atom's nearest P in the measured crystal lies at 2.22 Å, and in the relaxed one those two lie 2.28 Å apart. Either the calculation or the measurement may be at fault, since published coordinates are often much less sure than the cell."], "notes_on_the_results": {"notes": ["Relaxed Sn₂P₂Se₆ (its formula unit is taken as SnPSe₃): space group P2_1/c, 20 atoms in the primitive cell, 29.78 Å³ per atom, 4.31 g/cm³", "Neighbours: Sn has 5 Se at 2.87 to 3.27 Å [1 more Se at 3.68 Å]. P has 3 Se (1 at 2.20, 1 at 2.21 and 1 at 2.26 Å) and 1 P at 2.28 Å. Se1 has 1 P at 2.21 Å and 1 Sn at 2.89 Å (P–Se–Sn 96°). Se2 has 1 P at 2.26 Å and 2 Sn at 2.87 and 3.19 Å. Se3 has 1 P at 2.20 Å and 2 Sn at 3.17 and 3.27 Å.", "DFT ends in this structure from the starting structure. From a learned potential's guess it ends instead in another form, with space group P2_1/c and 42.83 Å³ per atom, which is 29 meV per atom lower.", "Written out, that form is {\"group\": \"P2_1/c\", \"cell\": {\"a\": 9.111, \"b\": 8.103, \"c\": 12.34, \"beta\": 109.89}, \"sites\": [[\"Sn\", \"4e\", 0.0393, 0.0676, 0.2114], [\"P\", \"4e\", 0.0644, 0.6163, 0.0447], [\"Se\", \"4e\", 0.1256, 0.2238, 0.9403], [\"Se\", \"4e\", 0.1915, 0.711, 0.9328], [\"Se\", \"4e\", 0.2198, -0.0298, 0.7155]]}", "Neighbours in that form: Sn has 5 Se at 2.82 to 3.45 Å [1 more Se at 3.90 Å]. P has 3 Se at 2.22 Å and 1 P at 2.30 Å. Se1 has 1 P at 2.22 Å and 2 Sn at 3.07 and 3.15 Å. Se2 has 1 P at 2.22 Å and 2 Sn at 2.87 and 3.45 Å. Se3 has 1 P at 2.22 Å and 1 Sn at 2.82 Å (P–Se–Sn 86°). The shortest Sn–P distance is 3.47 Å.", "In that form the strongest bonds, judged by their lengths, form layers, and the shortest contact between those is Se–Se at 5.90 Å.", "What follows is of the first structure, and not of that form.", "Formation energy: −0.213 eV per atom, from grey Sn (space group Fd-3m), black P (space group Cmce; measured enthalpies usually start from red P or else from white P, which lies higher) and trigonal Se (space group P3_121).", "Magnetism: no moments survive from a start with parallel spins.", "Band gap (revPBE): 1.47 eV, indirect, from a point near k = (0.03, 0, 0.39) to a point near k = (0, 0.25, 0). The least direct gap is 1.50 eV, at a point near k = (0, 0.25, 0). Here k is in the reciprocal axes of the conventional cell."]}, "run_times": {"this_calculation": ["revPBE single point, 2 runs (20 atoms, 24 k-points, spin-polarised): 27 to 43 s each on 4 vCPUs (AMD EPYC).", "revPBE relaxation, 5 runs (20 atoms): from 13 s (48 k-points, 2 steps) to 62 s (24 k-points, 27 steps) on 16 vCPUs (Intel Xeon), summing to 2.4 min.", "revPBE relaxation, 2 runs (20 atoms, 12 k-points): 16 s (6 steps) and 45 s (11 steps) on 4 vCPUs (AMD EPYC).", "revPBE single point with band energies, 2 runs (20 atoms, 24 k-points): 13 s (bands at 36 k-points) and 17 s (bands at 54 k-points) on 16 vCPUs (Intel Xeon).", "revPBE single point with band energies (20 atoms, 24 k-points, bands at 10 k-points): 23 s on 4 vCPUs (AMD EPYC).", "Together these used 56 vCPU-minutes."]}}